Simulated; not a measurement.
{"formula": "PuBr2Cl5", "space_group": "C2/m", "property": "effective masses", "method": {"name": "r²SCAN+rVV10 without spin–orbit coupling or phonons, as the bare bands' conductivity masses, averaged over each edge's carriers at 300 K", "program": "The DFT code and BoltzTraP2 26.3.1"}, "notes": ["A carrier's mass is the harmonic mean over directions.", "The distance to the next band is the least at one k-point, among the states within 0.1 eV of the edge.", "The moments are held in their order, which a real crystal may have lost at 300 K. Another order, even of nearly the same energy, can halve or double a heavy mass.", "Values are capped at 50 mₑ. A heavier mass is only rough, and the interpolation's noise can make it far too light.", "In reality an actinide's 5f bands are much changed by spin–orbit coupling and by correlation, which are left out, so the figures for any edge that is made of them are only a rough guide.", "The remaining notes are on the crystal's structure and ground state.", "A partly filled 5f shell has several states in r²SCAN, and a calculation can end in one that is up to 0.1 eV per atom above the lowest, with another gap and another ranking of the magnetic orders. An order of the 5f electrons can distort a crystal far more here than it really does: in our tests it strained a cubic one by 3.5%.", "r²SCAN puts the filled 5f levels of plutonium too high and the empty ones too low, so the real gap may be much wider than r²SCAN's, as it was by 1.5 to 2 eV in our tests of three dioxides.", "r²SCAN+rVV10 can choose the wrong magnetic order, or give one to a crystal that really has none."], "caution": "Some of these results are doubtful; see the notes after them.", "values": {"electron_mass_mₑ": "over 50", "electron_masses_by_direction_mₑ": {"at 20° from the normal to the bc plane": 45, "along b": "over 50", "at 20° from c": "over 50"}, "electron_density_of_states_mass_mₑ": 15, "effective_density_of_conduction_states_at_300_K_per_cm3": 1.4e+21, "distance_to_the_next_conduction_band_of_its_spin_eV": 0.02, "hole_mass_mₑ": 3.9, "hole_masses_by_direction_mₑ": {"along c": 1.3, "along b": "over 50", "normal to the bc plane": "over 50"}, "hole_density_of_states_mass_mₑ": 10, "effective_density_of_valence_states_at_300_K_per_cm3": 8.2e+20, "distance_to_the_next_valence_band_of_its_spin_eV": 0.13}, "structure": {"cell": {"a": 11.388, "b": 9.698, "c": 5.302, "beta": 115.39}, "sites": [["Pu", "2a", 0, 0, 0], ["Br", "4i", 0.4683, 0, 0.6808], ["Cl", "2c", 0, 0, 0.5], ["Cl", "8j", 0.1687, 0.1791, 0.1645]], "relaxed_in": "r²SCAN+rVV10", "starting_structure": "a calculated one from the Alexandria database"}, "ground_state": {"method": "r²SCAN+rVV10", "program": "dft", "energy_above_hull_meV_per_atom": 157, "magnetic_order": "antiferromagnetic"}, "notes_on_the_results": {"notes": ["Electrons: 44.6 mₑ at 20° from the normal to the bc plane, 51 along b and 87 at 20° from c, with a harmonic mean of 56. Their density-of-states mass, with all bands and valleys, is 14.9 mₑ. At the edge's own wavevector, the next band of its spin lies 0.25 eV higher. Among the states within 0.1 eV of the edge, that vertical distance falls to about 0.02 eV.", "Holes: 1.33 mₑ along c, 90 along b and 370 normal to the bc plane, with a harmonic mean of 3.93. Their density-of-states mass, with all bands and valleys, is 10.2 mₑ. At the edge's own wavevector, the next band of its spin lies 0.24 eV lower. Among the states within 0.1 eV of the edge, that vertical distance falls to about 0.13 eV.", "The gap of these bands, 0.32 eV, is well under HSE06's, 1.06, so their edges may be other states than the real ones, or have other shapes.", "The magnetic cell is twice as large as the crystal's primitive cell. That folds the bands, so the next band can be the same one, brought from another wavevector.", "The remaining notes are on the crystal's structure and ground state.", "The crystal's relaxation began in space group I4/mmm with 8 atoms in the primitive cell, and didn't keep that symmetry.", "The ground state's moments on plutonium are the spins alone, without the orbital moments that spin–orbit coupling brings. The real moments on plutonium, and their order, may be quite different, or they may vanish.", "Against the structure on which the magnetic orders were first compared, the lowest one's relaxation strains the crystal by up to 4.7% and shifts atoms by up to 0.37 Å."], "on_the_method": {"known_error": "We have no test on magnets or on bands as narrow as its electrons' and holes', whose masses depend strongly on the functional, and whose real carriers often hop as small polarons."}}, "run_times": {"this_property": ["r²SCAN+rVV10 single point with band energies, 6 runs (16 atoms, 180 k-points, spin-polarised): from 5.7 min (bands at 320 k-points) to 11 min (bands at 266 k-points) on 16 vCPUs (Intel Xeon), summing to 52 min.", "BoltzTraP2, band interpolation and Boltzmann transport (16 atoms, 14 bands, 533 irreducible k-points): 8 s on 4 vCPUs (AMD EPYC).", "Together these used 14 vCPU-hours."]}}